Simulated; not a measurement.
{"fragment": "CH3CHCHC", "formula": "C4H5", "face": "ScSi(010)", "about": "Part of a network of reactions for the thermal atomic layer deposition of ScSi on itself. The slab was cut from the crystal at rev-vdW-DF2's lattice (a = 3.975, b = 9.870, c = 3.658 Å), and is 7.6 Å thick, with its lowest 50% of atoms held and Sc and Si outermost. In rev-vdW-DF2 it had the lowest surface energy of 26 endings of 9 low-index faces that aren't polar, each in its smallest cell, at chemical potentials midway between those of the film's equilibria with its two neighbouring solids. In rev-vdW-DF2's tests of this slab with Cl, CO and an adatom, a finer k-mesh than the energies' moved an energy of adsorption by up to 0.01 eV (0.6%), a wider cell (where the site was the same) by 0.007 eV (0.3%), and more held layers by 0.02 eV (1.1%), where the percentages are of those energies' mean size. Its low work function can bring the program's warning of density in the vacuum, but 7.5 Å more vacuum moved the energies of HN(CH₃)₂, CH₃ and Br by at most 0.001 eV (0.1% of their binding).", "method": "Plane-wave PAW DFT. rev-vdW-DF2 made the structures and vibrations, from starts that learned potentials proposed, and r²SCAN+rVV10, optB88-vdW and RPBE are single points on those structures. optB88-vdW is close kin to rev-vdW-DF2, so their agreement shows little, and RPBE has no dispersion, so it binds large fragments too weakly. A star marks what is adsorbed. Each fragment is alone in its cell on a clean face, where a film that grows is crowded and rough. Energies are electronic, with no zero-point energy unless they say so. The slab is Sc32Si32, with its lowest 32 atoms held, in a cell of 1.16 nm² by 25 Å, with a dipole correction. Its k-mesh is 2×2 shifted for structures and 3×3 for energies, which are extrapolated from a Gaussian smearing of 0.2 eV. Each energy had a search for lower electronic states. rev-vdW-DF2's also tested for a magnet, and the other methods have spin only where it found one. Free molecules and solids were relaxed in rev-vdW-DF2 too, in cells and meshes of their own, and each method has one cutoff for them and the slab. Atoms count as bonded within 1.22 times the sum of their covalent radii plus 0.1 Å, and hollows of different stacking aren't told apart. Wavenumbers are with the slab held still, so by the reduced mass the stretch of a bond to one of its atoms is too low, by up to about half where that atom is much the lighter.", "search": "The learned potential PET-MAD relaxed 112 starts, which were made by docking it at random sites. It then tried 64 changes to the lowest. Another learned potential relaxed 144 more starts. DFT relaxed 5 of the proposed structures.", "known_errors": ["Against 9 binding energies of H, O and small molecules on Ru, Rh and Ir, derived from measurements, the mean absolute error was 0.33 eV (29% of the mean size) in rev-vdW-DF2, 0.49 (43%) in r²SCAN+rVV10, 0.33 (29%) in optB88-vdW and 0.29 (25%) in RPBE. In rev-vdW-DF2, all of them were too strong. RPBE's error is mostly that of NH₃ and two alkanes, which it binds too weakly or not at all. In rev-vdW-DF2, 7 differences between them of over 0.2 eV (0.61 on average) were 25% off, and 100% had the right sign. So rev-vdW-DF2 missed our pass mark (0.2 eV and 25%, with differences under 50% off and 85% right in sign). Trends between faces are barely tested. No measured case had a halogen, a precursor or a large ligand, or was on Mo or a compound.", "A random 75 early fragments were searched again, about three times as hard and from another seed. In rev-vdW-DF2 that found a state over 0.1 eV lower (3% of a mean formation energy) in 6 of them, by at most 0.8 eV. The larger ones among them had had about 50 to 65 starts on PET-MAD, where later ones have 112."], "first_starts_that_became_something_else_on_PET-MAD": {"cyclo[CCH(CH3)CH]*": 2}, "formation_energy_eV": {"reaction": "4 CH4(g) → CH3CHCHC* + 5.5 H2(g)", "rev-vdW-DF2": 3.77, "r²SCAN+rVV10": 4.25, "optB88-vdW": 3.66, "RPBE": 4.93, "range": "1.27 eV, 31% of their mean size (0.59 eV without RPBE)", "signs": "agree"}, "in_rev-vdW-DF2": {"bonded": "C to 3 Sc and 1 Si; C to 2 Sc; H to 1 Sc; C to 1 Sc", "bonds_to_the_slab_Å": {"C1–Si(s)": [1.85], "C1–Sc(s)": [2.44, 2.55, 2.73], "C2–Sc(s)": [2.55, 2.75], "H3–Sc(s)": [2.28], "C4–Sc(s)": [2.55]}, "own_bonds_Å": {"C1–C2": 1.44, "C2–H3": 1.14, "C2–C4": 1.39, "C4–H5": 1.1, "C4–C6": 1.5, "C6–H7": 1.1, "C6–H8": 1.1, "C6–H9": 1.1}, "bader_charge_e": -1.93, "bader_charges_e": {"C1": -1.48, "C2": -0.16, "H3": -0.1, "C4": -0.19, "H5": 0.0, "C6": 0.03, "H7": -0.01, "H8": -0.0, "H9": -0.01}, "work_function_eV": {"clean": 2.93, "with_it": 3.07}, "d_band_centre_of_the_bonded_atoms_when_clean_eV": 1.38, "largest_move_of_a_slab_atom_Å": 0.46, "wavenumbers_cm-1": "66 98 138 145 160 259 336 355 442 622 692 825 912 1002 1074 1119 1225 1294 1360 1425 1434 1484 2548 2901 2958 2988 3010", "poses_and_their_eV_above_it_on_the_structures_mesh": [["C to 3 Sc and 1 Si; C to 2 Sc; H to 1 Sc; C to 1 Sc", 0.0], ["C to 2 Sc and 1 Si; C to 1 Sc; C to 2 Sc; H to 1 Sc", 0.08], ["C to 2 Sc and 2 Si; C to 1 Sc (×2)", 0.09], ["C to 2 Sc and 1 Si; C to 1 Sc", 0.11], ["C to 2 Sc and 1 Si; C to 1 Sc (×2); C to 2 Sc; H to 1 Sc", 0.13]], "structure_Å": "C1 0.00 0.00 0.96; C2 0.81 -0.75 1.87; H3 1.88 -0.43 2.11; C4 0.46 -1.89 2.59; H5 -0.61 -2.13 2.66; C6 1.39 -2.58 3.56; H7 1.24 -3.67 3.55; H8 1.23 -2.24 4.60; H9 2.44 -2.39 3.30; Si(s) 0.23 -0.08 -0.88; Sc(s) 0.01 2.40 0.09; Sc(s) -2.28 -0.10 0.08; Sc(s) 0.40 -2.58 0.14; Sc(s) 2.76 -0.07 0.04"}, "run_times": ["a search for a fragment's poses with the learned potential PET-MAD (73 atoms): 462 s on 16 vCPUs (AMD EPYC).", "relaxations with a learned potential, and not DFT (73 atoms): 23 s on one shared H100.", "rev-vdW-DF2 relaxation of a slab, 6 runs (64 to 73 atoms): 66 to 238 s each on 16 vCPUs (AMD EPYC, Intel Xeon).", "rev-vdW-DF2 single point on a slab, with a search for lower electronic states, 4 runs (64 to 73 atoms): 26 to 416 s each on 16 vCPUs (AMD EPYC, Intel Xeon).", "r²SCAN+rVV10 single point on a slab, with a search for lower electronic states, 2 runs (64 to 73 atoms): 99 to 151 s each on 16 vCPUs (AMD EPYC).", "optB88-vdW single point on a slab, with a search for lower electronic states, 2 runs (64 to 73 atoms): 34 to 56 s each on 16 vCPUs (AMD EPYC, Intel Xeon).", "RPBE single point on a slab, with a search for lower electronic states, 2 runs (64 to 73 atoms): 48 to 62 s each on 16 vCPUs (AMD EPYC, Intel Xeon).", "rev-vdW-DF2 force constants of an adsorbate by finite differences in the DFT code, 2 runs (73 atoms): 463 to 680 s each on 16 vCPUs (AMD EPYC, Intel Xeon)."]}